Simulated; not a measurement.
{"formula": "Ag2CdGeTeSe3", "space_group": "Cm", "property": "a calculation that gave no result", "of": {"calculation": "a switching path"}, "method": {"name": "a switching path, for the crystal as relaxed in r²SCAN+rVV10", "program": "The DFT code for the ground state"}, "notes": ["The remaining notes are on the crystal's structure and ground state.", "r²SCAN+rVV10 puts Cu's and Ag's filled d levels too high, so such a compound's gap is typically 0.6 to 1.1 eV too narrow, and can close."], "structure": {"cell": {"a": 8.529, "b": 8.358, "c": 7.38, "beta": 124.12}, "sites": [["Ag", "4b", 0, 0.2287, 0], ["Cd", "2a", 0.4705, 0, 0.4801], ["Ge", "2a", 0.9653, 0, 0.4816], ["Te", "2a", 0.3313, 0, 0.7476], ["Se", "2a", 0.8499, 0, 0.7087], ["Se", "4b", 0.3644, 0.2721, 0.2451]], "relaxed_in": "r²SCAN+rVV10", "starting_structure": "a calculated one from the Open Quantum Materials Database"}, "ground_state": {"method": "r²SCAN+rVV10", "program": "dft", "energy_above_hull_meV_per_atom": 40, "magnetic_order": "none"}, "notes_on_the_results": {"notes": ["The polarisation would be the change from a reference, a non-polar structure halfway to the reversed crystal, and each one that DFT was given couldn't be relaxed, or changed too far as it relaxed. The search found only far references, which take a large shear, or a shift of over 1.2 Å for some atom or 0.56 Å as a root mean square. A real crystal may well not switch by so long a route. Of three far references that were found, DFT was given only the one that a learned potential, PET-OMat, chose after relaxing each itself. No value here is the potential's."]}, "run_times": {"this_calculation": ["The learned potential PET-OMat, screening of polarisation-switching paths (8 atoms, 3 paths): 13 s on 4 vCPUs (Intel Xeon).", "r²SCAN+rVV10 relaxation, 3 runs (8 atoms): from 26 s (96 k-points, 19 steps) to 66 s (490 k-points, 10 steps) on 16 vCPUs (AMD EPYC), summing to 2.1 min.", "r²SCAN+rVV10 single point (8 atoms, 490 k-points): 31 s on 16 vCPUs (AMD EPYC).", "Together these used 43 vCPU-minutes."]}}